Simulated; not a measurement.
{"formula": "AgZn2BO4", "space_group": "I-42m", "property": "Seebeck coefficient against doping and temperature", "of": {"carriers": "holes"}, "method": {"name": "Boltzmann equation at a constant relaxation time, on r²SCAN's bands with spin–orbit coupling", "program": "The DFT code and BoltzTraP2 26.3.1", "known_error": "In our tests on 18 doped crystals with gaps under 1 eV in r²SCAN, it missed 76 measured coefficients by 24 μV/K in the median, and nine in ten by under 100."}, "notes": ["BoltzTraP2 interpolated the bands from 181 k-points that symmetry leaves distinct, and misses further points near the edges by about 1 meV.", "Each mass is that of one parabolic band with as many holes and the same conductivity or Seebeck coefficient. Those are of the holes alone, and count the undoped crystal's own among them.", "The values without an axis are for grains of all orientations side by side.", "While one sign of carrier conducts, the coefficient depends on how the relaxation time changes with energy, and not on its length. The second set of values has scattering in proportion to the density of states, which in doped crystals missed measurements by more, nearly always falling short, and sometimes had the wrong sign.", "Doping only moves the Fermi level in the static crystal's bands, which is crude at 10²¹ per cm³. Phonon drag and polarons are left out, and whether the crystal can be so doped or so heated isn't calculated.", "The remaining notes are on the crystal's structure and ground state.", "r²SCAN puts Cu's and Ag's filled d levels too high, so such a compound's gap is typically 0.8 to 1.5 eV too narrow, and can close."], "caution": "Some of these results are doubtful; see the notes after them.", "values": {"net_doping_per_cm3": [1e+18, 1e+19, 1e+20, 1e+21], "seebeck_coefficient_microvolt_per_K": {"300 K": [685, 488, 295, 129], "600 K": [776, 580, 382, 191], "900 K": [133, 602, 421, 225]}, "seebeck_coefficient_with_scattering_by_density_of_states_microvolt_per_K": {"300 K": [594, 397, 211, 89], "600 K": [635, 521, 327, 155], "900 K": [-550, 43, 376, 199]}, "seebeck_coefficient_by_axis_microvolt_per_K": {"a": {"300 K": [687, 489, 297, 130], "600 K": [777, 580, 383, 191], "900 K": [245, 606, 421, 224]}, "c": {"300 K": [666, 469, 277, 115], "600 K": [761, 571, 374, 189], "900 K": [-352, 543, 424, 232]}}, "conductivity_over_relaxation_time_1e18_per_ohm_m_s": {"300 K": [0.018, 0.18, 1.8, 17], "600 K": [0.016, 0.16, 1.6, 15], "900 K": [0.033, 0.15, 1.5, 14]}, "conductivity_over_relaxation_time_by_axis_1e18_per_ohm_m_s": {"a": {"300 K": [0.025, 0.25, 2.4, 23], "600 K": [0.022, 0.22, 2.2, 22], "900 K": [0.04, 0.21, 2.0, 20]}, "c": {"300 K": [0.0042, 0.042, 0.41, 3.4], "600 K": [0.0033, 0.033, 0.33, 3.0], "900 K": [0.018, 0.032, 0.3, 2.9]}}, "undoped_seebeck_coefficient_microvolt_per_K": {"600 K": -499, "900 K": -334}, "undoped_seebeck_coefficient_with_scattering_by_density_of_states_microvolt_per_K": {"600 K": -750, "900 K": -494}, "undoped_seebeck_coefficient_by_axis_microvolt_per_K": {"a": {"600 K": -406, "900 K": -268}, "c": {"600 K": -733, "900 K": -499}}, "undoped_conductivity_over_relaxation_time_1e18_per_ohm_m_s": {"600 K": 0.0013, "900 K": 0.045}, "undoped_conductivity_over_relaxation_time_by_axis_1e18_per_ohm_m_s": {"a": {"600 K": 0.0014, "900 K": 0.049}, "c": {"600 K": 0.0011, "900 K": 0.039}}, "undoped_carriers_of_each_sign_per_cm3": {"600 K": 1.3e+16, "900 K": 4.7e+17}, "fermi_level_below_the_valence_band_top_eV": {"300 K": [-0.13, -0.07, -0.01, 0.08], "600 K": [-0.33, -0.21, -0.09, 0.05], "900 K": [-0.54, -0.37, -0.19, 0.0]}, "conductivity_mass_in_electron_masses": {"300 K": [1.6, 1.6, 1.6, 1.7], "600 K": [1.8, 1.8, 1.8, 1.8], "900 K": [1.9, 1.9, 1.9, 2.0]}, "seebeck_mass_in_electron_masses": {"300 K": [4.4, 4.4, 4.6, 5.0], "600 K": [4.5, 4.5, 4.5, 4.4], "900 K": [4.1, 4.1, 4.1, 4.0]}, "highest_power_factor_over_relaxation_time_1e10_W_per_m_K2_s": {"300 K": 28, "600 K": 56, "900 K": 72}, "doping_at_that_power_factor_per_cm3": {"300 K": 9e+20, "600 K": 1e+21, "900 K": 1e+21}, "seebeck_coefficient_at_that_power_factor_microvolt_per_K": {"300 K": 137, "600 K": 191, "900 K": 225}, "gap_of_these_bands_eV": 0.92}, "structure": {"cell": {"a": 4.756, "c": 7.341}, "sites": [["Ag", "2a", 0, 0, 0], ["Zn", "4d", 0, 0.5, 0.25], ["B", "2b", 0, 0, 0.5], ["O", "8i", 0.1784, 0.1784, 0.3807]], "relaxed_in": "r²SCAN", "starting_structure": "a calculated one from the Alexandria database"}, "ground_state": {"method": "r²SCAN", "program": "dft", "energy_above_hull_meV_per_atom": 45, "magnetic_order": "none"}, "notes_on_the_results": {"notes": ["The undoped crystal's own electrons and holes change the coefficient by 10 μV/K or more up to 10¹⁹ per cm³ at 900 K, and the second set's often at heavier doping and lower temperature too. Those values hang on the gap, and on giving electrons and holes the same relaxation time. r²SCAN usually makes a gap too narrow. HSE06 gives these bands a gap of 2.09 eV.", "The bands have a gap of 0.92 eV, against a gap of 0.95 eV without spin–orbit coupling.", "Within 0.3 eV of their top, the valence bands have maxima at a point near k = (0.59, 0, 0.01) (4 valleys, in one spin–orbit branch) and at a point near k = (0.58, 0, 0) (4 valleys, in one spin–orbit branch, 0.04 eV lower). Here k is in the reciprocal axes of the conventional cell. Valleys with a barrier of under 15 meV between them count as one. Where the coupling parts the spins, a valley that is named for a point may lie beside it.", "The undoped values hang on the gap, and the coefficient above all on the assumption that electrons and holes have the same relaxation time. At 600 K they hold only for a perfect crystal, since a real one's defects can outnumber so few carriers. At 600 K the coefficient can be tens of μV/K off, since the sums count no state over 18 kT from the Fermi level. At 300 K the gap is too wide for the sums to give them.", "The highest power factor is sought among the dopings of 10¹⁷ to 10²¹ per cm³ that give the coefficient the carriers' own sign, and leave the Fermi level within 0.5 eV of the gap. At 600 and 900 K it is still rising at one of those limits."]}, "run_times": {"this_property": ["r²SCAN+SOC single point with band energies, 2 runs (8 atoms, 6×6×6 k-mesh): 8 s (bands at 50 k-points) and 14 s (bands at 155 k-points) on 16 vCPUs (AMD EPYC).", "r²SCAN+SOC single point with band energies (8 atoms, 6×6×6 k-mesh, bands at 16 k-points): 24 s on 4 vCPUs (AMD EPYC).", "BoltzTraP2, band interpolation and Boltzmann transport (8 atoms, 8 bands, 181 irreducible k-points): 6 s on 4 vCPUs (AMD EPYC).", "BoltzTraP2, band interpolation and search for valleys (8 atoms, 8 bands, 181 irreducible k-points): 4 s on 4 vCPUs (AMD EPYC).", "Together these used 8.1 vCPU-minutes."]}}